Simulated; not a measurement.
{"formula": "TlZrPS5", "space_group": "P-1", "property": "band gap under pressure", "method": {"name": "r²SCAN+rVV10, from cells of slightly less and more volume with the shape and atoms relaxed, at 0 K", "program": "dft", "known_error": "In our tests of r²SCAN on nine mostly stiff crystals without moments, the gap's dE/d ln V was on average 1.0 eV from the measured one and its dE/dP 7 meV per GPa, though a soft crystal's error per GPa can be many times that."}, "notes": ["The slopes leave out spin–orbit coupling, which can change them.", "The remaining notes are on the crystal's structure and ground state.", "The gap in r²SCAN+rVV10 is typically 20 to 30% too narrow, by our tests."], "structure": {"cell": {"a": 6.229, "b": 7.42, "c": 9.224, "alpha": 106.86, "beta": 97.42, "gamma": 91.41}, "sites": [["Tl", "2i", 0.2284, 0.1944, 0.4494], ["Zr", "2i", 0.0065, 0.7725, 0.0034], ["P", "2i", 0.2259, 0.6004, 0.2778], ["S", "2i", 0.1032, 0.4371, 0.8159], ["S", "2i", 0.1816, 0.9564, 0.8665], ["S", "2i", 0.2667, 0.6722, 0.504], ["S", "2i", 0.3575, 0.799, 0.1928], ["S", "2i", 0.3515, 0.3474, 0.1775]], "relaxed_in": "r²SCAN+rVV10", "starting_structure": "a guess, made by putting other elements into another crystal's structure, and relaxing or resizing it with learned potentials"}, "values": {"gap_slope_with_pressure_meV_per_GPa": -101, "gap_slope_with_log_volume_eV": 1.73, "least_direct_gap_slope_with_log_volume_eV": 1.93, "hydrostatic_bulk_modulus_GPa": 17.2}, "ground_state": {"method": "r²SCAN+rVV10", "program": "dft", "energy_above_hull_meV_per_atom": 0, "band_gap_eV": 1.87, "band_gap_with_spin_orbit_eV": 1.87, "magnetic_order": "none"}, "notes_on_the_results": {"notes": ["With 2% less and more volume (steps of 0.02 in ln V), and the shape and atoms relaxed, the pressure changes by +0.37 and −0.31 GPa, which is a bulk modulus of 17.2 GPa. Each 1% of volume changes a by 0.53%, b by 0.16% and c by 0.48%, and the angles too.", "The r²SCAN+rVV10 gap changes by −34 meV when squeezed and by +35 meV when stretched, so dE/d ln V is 1.73 eV and dE/dP is −100.7 meV per GPa.", "The least direct gap changes by −39 meV when squeezed and by +38 meV when stretched, so its dE/d ln V is 1.93 eV and its dE/dP is −112.7 meV per GPa."]}, "run_times": {"this_property": ["r²SCAN+rVV10 relaxation in a fixed cell, 11 runs (16 atoms, 112 k-points): from 13 s (3 steps) to 38 s (5 steps) on 16 vCPUs, summing to 4.2 min.", "r²SCAN+rVV10 single point with band energies, 3 runs (16 atoms, 24 k-points, bands at 54 k-points): 9 to 12 s each on 16 vCPUs (Intel Xeon), summing to 30 s.", "Together these used 76 vCPU-minutes."]}}